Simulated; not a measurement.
{"formula": "U2Pd2Sn", "space_group": "P4/mbm", "property": "plasma frequency and Fermi velocity", "method": {"name": "r²SCAN", "program": "The DFT code and BoltzTraP2 26.3.1", "known_error": "In our tests on 28 metals, its plasma frequencies missed the measured ones by 13% in the median and were mostly too high, most of all in the magnets Fe and FeSn, at 1.7 and 2.6 times the measured."}, "notes": ["BoltzTraP2 interpolated the bands from 4122 irreducible k-points. The sums over the Fermi surface are at 300 K, without spin–orbit coupling. The plasma frequency is Drude's, unscreened. All electrons are taken to have one mean free path λ, which isn't calculated. Correlations that make electrons heavier are left out.", "In reality an actinide's 5f bands are much changed by spin–orbit coupling and by correlation, which are left out, so these figures are only a rough guide wherever those bands reach the Fermi level.", "These are the figures of the magnetic order that is given, and can change much with that order.", "The remaining notes are on the crystal's structure and ground state.", "A partly filled 5f shell has several states in r²SCAN, and a calculation can end in one that is up to 0.1 eV per atom above the lowest, with another gap and another ranking of the magnetic orders. In our tests, r²SCAN's volumes for metals with moments on uranium ran from 4% too small to 7% too large.", "DFT can miss strong correlation in the 5f bands of uranium, so the real states at the Fermi level may be quite different.", "r²SCAN can give a metal moments that are too large, or that the real one lacks, and can choose the wrong order."], "caution": "The crystal's structure or ground state is in some doubt; see the notes after the results.", "structure": {"cell": {"a": 7.769, "c": 3.777}, "sites": [["U", "4g", 0.1781, 0.6781, 0], ["Pd", "4h", 0.3743, 0.8743, 0.5], ["Sn", "2b", 0, 0, 0.5]], "relaxed_in": "r²SCAN", "starting_structure": "a calculated one from the Materials Project"}, "values": {"plasma_frequency_eV": 1.43, "rms_fermi_velocity_1e5_m_per_s": 1.28, "resistivity_times_mean_free_path_1e-16_ohm_m2": 35.8, "lowest_plasma_frequency_eV": 1.29, "highest_plasma_frequency_eV": 1.66, "resistivity_times_mean_free_path_along_best_axis_1e-16_ohm_m2": 28.6, "resistivity_times_mean_free_path_along_worst_axis_1e-16_ohm_m2": 40.9}, "ground_state": {"method": "r²SCAN", "program": "dft", "energy_above_hull_meV_per_atom": 27, "magnetic_order": "antiferromagnetic"}, "notes_on_the_results": {"notes": ["The plasma frequency is 1.29 eV in the ab plane and 1.66 along c, with a root mean square of 1.43. On their own k-mesh, these sums have 1.09 states per eV and atom at the Fermi level.", "The resistivity times λ is 40.9 × 10⁻¹⁶ Ω m² in the ab plane and 28.6 along c, with a harmonic mean of 35.8.", "The remaining notes are on the crystal's structure and ground state.", "The ground state's moments on uranium are the spins alone, without the orbital moments that spin–orbit coupling brings. The real moments on uranium, and their order, may be quite different, and in many such metals they vanish.", "In its magnetic order, a distortion shifts atoms by up to 0.01 Å, which is averaged out in the structure that is given."]}, "run_times": {"this_property": ["r²SCAN single point with band energies, 33 runs (20 atoms, 256 k-points, spin-polarised): from 3.0 min (bands at 75 k-points) to 17 min (bands at 270 k-points) on 16 vCPUs (AMD EPYC), summing to 4.0 h.", "BoltzTraP2, band interpolation and Boltzmann transport, 5 runs (20 atoms): from 5 s (30 bands, 31 irreducible k-points) to 22 s (32 bands, 1,352 irreducible k-points) on 4 vCPUs, summing to 45 s.", "BoltzTraP2, band interpolation and Boltzmann transport (20 atoms, 32 bands, 4,122 irreducible k-points): 82 s on 32 vCPUs (Intel Xeon).", "Together these used 65 vCPU-hours."]}}